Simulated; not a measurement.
{"formula": "SrCo2Ge2", "space_group": "I4/mmm", "property": "electron–phonon coupling and superconductivity", "method": {"name": "An attempt at harmonic phonons and their coupling to the electrons by linear response in r²SCAN, without spin–orbit coupling, and then at the isotropic Eliashberg equations, with an assumed μ* of 0.13, the conventional value (arXiv:cond-mat/9604124), which we take at the phonons' root mean square energy", "program": "dft", "known_error": "In our tests on 39 superconductors it gave 0.3 to 5.5 times the measured transition temperature, and typically 1.3 times, on 20 its λ was typically 1.5 times the value inferred from experiment, and a few metals that hardly superconduct, or don't, got transitions of up to 12 K."}, "notes": ["The remaining notes are on the crystal's structure and ground state.", "r²SCAN can give a metal moments that are too large, or that the real one lacks, and can choose the wrong order."], "caution": "Some of these results are doubtful; see the notes after them.", "values": {"electron_phonon_coupling_lambda": null, "superconducting_temperature_K": null}, "structure": {"cell": {"a": 4.095, "c": 10.686}, "sites": [["Sr", "2a", 0, 0, 0], ["Co", "4d", 0, 0.5, 0.25], ["Ge", "4e", 0, 0, 0.3599]], "relaxed_in": "r²SCAN", "starting_structure": "a calculated one from the Materials Project"}, "ground_state": {"method": "r²SCAN", "program": "dft", "energy_above_hull_meV_per_atom": 0, "magnetic_order": "antiferromagnetic"}, "notes_on_the_results": {"notes": ["No value is given. The ground state has moments, which a run in PBEsol didn't keep, and this calculation is of the crystal without them.", "The run's numbers follow all the same. They may be far off.", "The DFT code relaxed the crystal again in r²SCAN, where its volume is 2.7% smaller and its cell's proportions change by 5%. Linear response gave its harmonic phonons and their coupling to the electrons, on a mesh that stands for a supercell 11 Å wide. The electrons' smearing of 0.4 eV, with which the phonons were calculated, can hide a weak charge-density wave. For the sums over the Fermi surface, the phonons and their coupling were interpolated onto a much denser mesh.", "Coupling: λ = 0.16, with 0.32 states per eV per atom at r²SCAN's Fermi level. The phonons that couple have a logarithmic mean of 16.0 meV and a root mean square of 19.9 meV, so λ⟨ω²⟩ = 62 meV². That product goes inversely as the mass of the atoms that move, so it weighs light atoms most, and compares the strength of scattering only between crystals of like masses. The highest phonon is 37.0 meV.", "Phonons under 16.2 meV give half of λ. By wavevector, the 38% of the zone that couples most strongly gives half. The three lowest of the 15 branches give 43%. By the atoms that move, Sr gives 0.04, Co gives 0.05 and Ge gives 0.07.", "Transition: the isotropic Eliashberg equations give none down to 0.1 K with an assumed repulsion of μ* = 0.13, or even 0.10.", "The coupling makes the electrons 1 + λ = 1.16 times as heavy, and with that their heat capacity over the temperature is γ = 4.42 mJ/(mol K²) per formula unit. The bands alone give a plasma energy of E = 3.5 eV and a Fermi speed of v = 0.50 × 10⁶ m/s, in the mean over directions. With no isotropic transition, no gap, penetration depth or coherence length is given.", "With an eighth of the points on the mesh for the Fermi surface, λ comes out 2% lower. The full mesh's density of states is within 3% of the converged one. The phonons' own mesh wasn't refined. At q = (0.5, 0, 0.5) in the reciprocal axes of the cell that is given, where a distortion would double the primitive cell, the phonons are merely interpolated, so an instability there could be missed.", "The remaining notes are on the crystal's structure and ground state.", "In its magnetic order, a distortion strains the crystal by up to 0.3%, which is averaged out in the structure that is given."]}, "run_times": {"this_property": ["r²SCAN single point, 2 runs (5 atoms): 6 s (128 k-points) and 11 s (972 k-points) on 4 vCPUs (AMD EPYC).", "r²SCAN relaxation (5 atoms, 512 k-points, 6 steps): 14 s on 4 vCPUs (AMD EPYC).", "r²SCAN DFPT electron–phonon coupling with its ground state, Boltzmann resistivity and Eliashberg equations (5 atoms, 432 k-points, 16-point q-mesh, 8,192-point fine k- and q-mesh): 41 min on 16 vCPUs (AMD EPYC).", "Together these used 11 vCPU-hours."]}}